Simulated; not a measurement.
{"formula": "FeCoP6", "space_group": "C2/m", "property": "electric field gradients and quadrupole couplings", "method": {"name": "r²SCAN", "program": "dft", "known_error": "In our tests on 74 crystals, none a known magnet or with a U, 83 quadrupole couplings lay typically 10% from the measured ones, but small ones can be far off, and in four salts with nearly degenerate d orbitals Fe's Mössbauer splittings were mostly 1.6 to 3 times too large."}, "notes": ["The gradients are for atoms at rest. Vzz is the tensor's principal value of largest size. A coupling is the size of eQVzz/h, for the isotope's tabulated quadrupole moment Q (Stone, IAEA, INDC(NDS)-0833, 2021). A site's number counts its element's sites in the structure's order.", "At Fe, P1, P2, P3 and P4, a coarser mesh of k-points may change the gradient by up to a quarter, or by 0.04 × 10²¹ V/m² where it is small.", "The gradients are those of the magnetic state, whose order, uneven filling of the orbitals or slight distortion can give a site a gradient or an asymmetry that the structure's symmetry forbids. Where it makes a site's atoms differ, the largest is given. An NQR line leaves out the hyperfine field of that order, which would split it.", "The remaining notes are on the crystal's structure and ground state.", "r²SCAN puts the magnetic metals Cr, Fe and Co too low in energy beside many of their compounds, so one that has been made can seem unstable, most of all where that element is among its competing phases.", "r²SCAN can give a metal moments that are too large, or that the real one lacks, and can choose the wrong order."], "caution": "Some of these results are doubtful; see the notes after them.", "values": {"sites": {"Fe": {"Vzz_1e21_V_per_m2": 7.0, "asymmetry": 0.31}, "Co": {"Vzz_1e21_V_per_m2": -1.06, "asymmetry": 0.43, "Vzz_axis": "at 55° to its shortest bond (to P)", "isotope": "59Co", "quadrupole_coupling_size_MHz": 10.8, "highest_NQR_line_MHz": 2.26}, "P1": {"Vzz_1e21_V_per_m2": -5.81, "asymmetry": 0.79}, "P2": {"Vzz_1e21_V_per_m2": -4.99, "asymmetry": 0.89}, "P3": {"Vzz_1e21_V_per_m2": -5.51, "asymmetry": 0.79}, "P4": {"Vzz_1e21_V_per_m2": -5.54, "asymmetry": 0.78}}}, "structure": {"cell": {"a": 10.89, "b": 7.73, "c": 7.731, "beta": 134.72}, "sites": [["Fe", "4e", 0.25, 0.25, 0], ["Co", "4f", 0.25, 0.25, 0.5], ["P", "4i", 0.1465, 0, 0.7924], ["P", "4i", 0.1526, 0, 0.5079], ["P", "8j", -0.0009, 0.3547, 0.649], ["P", "8j", 0.1451, 0.1497, 0.1462]], "relaxed_in": "r²SCAN", "starting_structure": "a calculated one from the Alexandria database"}, "ground_state": {"method": "r²SCAN", "program": "dft", "energy_above_hull_meV_per_atom": 47, "magnetic_order": "antiferromagnetic", "kind_of_order_is_decided_in_this_method": false}, "notes_on_the_results": {"notes": ["By Löwdin's projections, Co's d orbitals hold 7.95 electrons, and dxy + dx²−y² − (dxz + dyz)/2 − dz² is −0.12, with z along the axis of Vzz. These counts move charge from anions to cations, so they compare only between sites with like neighbours, and to about 0.03 electron. A positive imbalance makes Vzz more positive, but uneven p orbitals, which aren't counted, often outweigh it.", "Where the asymmetry is near 1, Vzz's sign and axis say little.", "The remaining notes are on the crystal's structure and ground state.", "The magnetic order is undecided, since the lowest states are too close to rank with confidence.", "The ground state's bands, in r²SCAN, touch or overlap only slightly, and that functional can close a real gap."]}, "run_times": {"this_property": ["r²SCAN single point with electric field gradients, 2 runs (32 atoms, spin-polarised): 60 s (108 k-points) and 84 s (240 k-points) on 16 vCPUs (AMD EPYC).", "r²SCAN single point (32 atoms, 224 k-points, spin-polarised): 1.8 min on 16 vCPUs (AMD EPYC).", "Together these used 67 vCPU-minutes."]}}